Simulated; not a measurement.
{"series": "A free film of brookite (Pbca) TiO2 with (210) faces, 4 layers of cations thick, at its crystal's own lattice, with both faces ended alike", "what_changes": "the ending", "about": "These values are gathered from the members' own records, and the series may have further members that aren't given here. A pair of members is compared in the methods that have both. The methods disagree on it if two put it in opposite orders, each by more than any stated margin, and it's otherwise too close to tell if one is within that margin. Signs are counted likewise. A percentage is null where the mean size is within the margin. Agreement between methods doesn't show that they're right.", "quantities": [{"quantity": "the film's gap, in eV", "methods_and_checks": [{"for": ["bare"], "about": "Single points, in VASP unless another code is named, on r²SCAN+rVV10 structures that the learned potential PET-MAD searched, at 0 K with static nuclei. One-shot HSE06 is HSE06's energy and levels on r²SCAN+rVV10's orbitals, without self-consistency. The crystals' ionisation energies in HSE06, one-shot or self-consistent, against 9 from photoemission on oxides and GaN: 7% off on average (our mark is 10%), and 3 are too large in size; the changes between them are 71% off (mark 50%), and 24 of 27 go the right way. This missed our marks. A search with twice the effort, from another seed, found a lower form, by over 0.02 J/m², in 0 of 40 bare films that keep their phase. The largest gain was 0.00 J/m², or 0% of their mean surface energy. The records give the forms so found, but a film with no such start may have missed as much. One-shot gaps are wider than self-consistent ones by 10% in TiO2, 32% in CeO2, and within 5% of them in our other compounds that had both."}, {"for": ["4 × (H2O taken up) on each face", "7 × (H2O taken up) on each face", "4 × (HF taken up) on each face"], "about": "Single points, in VASP unless another code is named, on r²SCAN+rVV10 structures that the learned potential PET-MAD searched, at 0 K with static nuclei. One-shot HSE06 is HSE06's energy and levels on r²SCAN+rVV10's orbitals, without self-consistency. The crystals' ionisation energies in HSE06, one-shot or self-consistent, against 9 from photoemission on oxides and GaN: 7% off on average (our mark is 10%), and 3 are too large in size; the changes between them are 71% off (mark 50%), and 24 of 27 go the right way. This missed our marks. A search with twice the effort, from another seed, found a lower form, by over 0.02 J/m², in 3 of 34 films with an ending or moved ions that keep their phase. The largest gain was 0.09 J/m², or 8% of their mean surface energy. The records give the forms so found, but a film with no such start may have missed as much. With hydrogen on the faces, the levels depend on which of several nearly tied arrangements is lowest. In 33 of our first 94 watered films with several forms, those within 0.1 eV of each other differed by over 0.5 eV in the vacuum's step, and by up to 1.9 eV, or 30% of an ionisation energy. One-shot gaps are wider than self-consistent ones by 10% in TiO2, 32% in CeO2, and within 5% of them in our other compounds that had both."}], "members": [{"member": "bare", "r²SCAN+rVV10": 2.73, "one-shot HSE06": 4.26}, {"member": "4 × (H2O taken up) on each face", "r²SCAN+rVV10": 2.68, "one-shot HSE06": 4.23}, {"member": "7 × (H2O taken up) on each face", "note": "Some of its molecules are on no cation, and its levels depend on how those are turned, so they aren't compared."}, {"member": "4 × (HF taken up) on each face", "r²SCAN+rVV10": 2.95, "one-shot HSE06": 4.49}], "agreement": {"margin": 0.05, "one-shot HSE06 against r²SCAN+rVV10": {"on_each_member's_sign": {"agree": 3, "disagree": 0}, "on_each_pair's_order": {"agree": 2, "disagree": 0, "too_close_to_tell": 1}, "mean_difference": 1.54, "mean_absolute_difference_as_percent_of_the_mean_size": 55.3, "mean_absolute_difference_in_changes_between_members_as_percent_of_their_mean_size": 7.4}}}, {"quantity": "the crystal's ionisation energy through the film's faces, as their mean, in eV", "methods_and_checks": [{"for": ["bare"], "about": "Single points, in VASP unless another code is named, on r²SCAN+rVV10 structures that the learned potential PET-MAD searched, at 0 K with static nuclei. One-shot HSE06 is HSE06's energy and levels on r²SCAN+rVV10's orbitals, without self-consistency. The crystals' ionisation energies in HSE06, one-shot or self-consistent, against 9 from photoemission on oxides and GaN: 7% off on average (our mark is 10%), and 3 are too large in size; the changes between them are 71% off (mark 50%), and 24 of 27 go the right way. This missed our marks. A search with twice the effort, from another seed, found a lower form, by over 0.02 J/m², in 0 of 40 bare films that keep their phase. The largest gain was 0.00 J/m², or 0% of their mean surface energy. The records give the forms so found, but a film with no such start may have missed as much. One-shot gaps are wider than self-consistent ones by 10% in TiO2, 32% in CeO2, and within 5% of them in our other compounds that had both."}, {"for": ["4 × (H2O taken up) on each face", "7 × (H2O taken up) on each face", "4 × (HF taken up) on each face"], "about": "Single points, in VASP unless another code is named, on r²SCAN+rVV10 structures that the learned potential PET-MAD searched, at 0 K with static nuclei. One-shot HSE06 is HSE06's energy and levels on r²SCAN+rVV10's orbitals, without self-consistency. The crystals' ionisation energies in HSE06, one-shot or self-consistent, against 9 from photoemission on oxides and GaN: 7% off on average (our mark is 10%), and 3 are too large in size; the changes between them are 71% off (mark 50%), and 24 of 27 go the right way. This missed our marks. A search with twice the effort, from another seed, found a lower form, by over 0.02 J/m², in 3 of 34 films with an ending or moved ions that keep their phase. The largest gain was 0.09 J/m², or 8% of their mean surface energy. The records give the forms so found, but a film with no such start may have missed as much. With hydrogen on the faces, the levels depend on which of several nearly tied arrangements is lowest. In 33 of our first 94 watered films with several forms, those within 0.1 eV of each other differed by over 0.5 eV in the vacuum's step, and by up to 1.9 eV, or 30% of an ionisation energy. One-shot gaps are wider than self-consistent ones by 10% in TiO2, 32% in CeO2, and within 5% of them in our other compounds that had both."}], "members": [{"member": "bare", "r²SCAN+rVV10": 7.52, "one-shot HSE06": 8.21}, {"member": "4 × (H2O taken up) on each face", "r²SCAN+rVV10": 7.3, "one-shot HSE06": 7.99}, {"member": "7 × (H2O taken up) on each face", "note": "Some of its molecules are on no cation, and its levels depend on how those are turned, so they aren't compared."}, {"member": "4 × (HF taken up) on each face", "r²SCAN+rVV10": 7.75, "one-shot HSE06": 8.44}], "agreement": {"margin": 0.05, "one-shot HSE06 against r²SCAN+rVV10": {"on_each_member's_sign": {"agree": 3, "disagree": 0}, "on_each_pair's_order": {"agree": 3, "disagree": 0}, "mean_difference": 0.69, "mean_absolute_difference_as_percent_of_the_mean_size": 9.2, "mean_absolute_difference_in_changes_between_members_as_percent_of_their_mean_size": 0.0}}}, {"quantity": "the mean surface stress, in N/m", "methods_and_checks": [{"for": ["bare"], "about": "Single points, in VASP unless another code is named, on r²SCAN+rVV10 structures that the learned potential PET-MAD searched, at 0 K with static nuclei. One-shot HSE06 is HSE06's energy and levels on r²SCAN+rVV10's orbitals, without self-consistency. It hasn't been checked against measurements. A search with twice the effort, from another seed, found a lower form, by over 0.02 J/m², in 0 of 40 bare films that keep their phase. The largest gain was 0.00 J/m², or 0% of their mean surface energy. The records give the forms so found, but a film with no such start may have missed as much."}, {"for": ["4 × (H2O taken up) on each face", "7 × (H2O taken up) on each face", "4 × (HF taken up) on each face"], "about": "Single points, in VASP unless another code is named, on r²SCAN+rVV10 structures that the learned potential PET-MAD searched, at 0 K with static nuclei. One-shot HSE06 is HSE06's energy and levels on r²SCAN+rVV10's orbitals, without self-consistency. It hasn't been checked against measurements. A search with twice the effort, from another seed, found a lower form, by over 0.02 J/m², in 3 of 34 films with an ending or moved ions that keep their phase. The largest gain was 0.09 J/m², or 8% of their mean surface energy. The records give the forms so found, but a film with no such start may have missed as much."}], "members": [{"member": "bare", "r²SCAN+rVV10": -1.49}, {"member": "4 × (H2O taken up) on each face", "r²SCAN+rVV10": 0.86}, {"member": "7 × (H2O taken up) on each face", "note": "Some of its molecules are on no cation, and its levels depend on how those are turned, so they aren't compared.", "r²SCAN+rVV10": 0.27}, {"member": "4 × (HF taken up) on each face", "r²SCAN+rVV10": 0.06}]}, {"quantity": "the mean surface energy of its two faces, against free H2O at 0 K, in J/m²", "methods_and_checks": ["Single points, in VASP unless another code is named, on r²SCAN+rVV10 structures that the learned potential PET-MAD searched, at 0 K with static nuclei. One-shot HSE06 is HSE06's energy and levels on r²SCAN+rVV10's orbitals, without self-consistency. r²SCAN+rVV10's adsorption energies of water, with no vibrations, against 10 heats measured on oxides' powders: 39% off on average (our mark is 25%), and 10 are too large in size; the changes between them are 59% off (mark 50%), and 26 of 33 go the right way. This missed our marks. r²SCAN+rVV10's adsorption energies of water and ammonia, with no vibrations, against 6 from thermal desorption off single faces of TiO2 and MgO: 24% off on average (our mark is 25%), and 5 are too large in size; the changes between them are 40% off (mark 50%), and 6 of 6 go the right way. This met our marks. r²SCAN+rVV10's surface energies with water, against 7 measured on powders: 62% off on average (our mark is 25%), and 0 are too large in size; the changes between them are 92% off (mark 50%), and 13 of 17 go the right way. This missed our marks. A search with twice the effort, from another seed, found a lower form, by over 0.02 J/m², in 3 of 34 films with an ending or moved ions that keep their phase. The largest gain was 0.09 J/m², or 8% of their mean surface energy. The records give the forms so found, but a film with no such start may have missed as much."], "members": [{"member": "4 × (H2O taken up) on each face", "r²SCAN+rVV10": -0.054, "r²SCAN": -0.125, "PBEsol": -0.215, "LDA": -0.35, "one-shot HSE06": -0.079}, {"member": "7 × (H2O taken up) on each face", "note": "Some of its molecules are on no cation, and its levels depend on how those are turned, so they aren't compared.", "r²SCAN+rVV10": -0.552, "r²SCAN": -0.558, "PBEsol": -0.683, "LDA": -1.032, "one-shot HSE06": -0.459}], "agreement": {"margin": 0.02, "all methods": {"on_each_member's_sign": {"agree": 2, "disagree": 0}, "on_each_pair's_order": {"agree": 1, "disagree": 0}}, "r²SCAN against r²SCAN+rVV10": {"on_each_member's_sign": {"agree": 2, "disagree": 0}, "on_each_pair's_order": {"agree": 1, "disagree": 0}, "mean_difference": -0.0385, "mean_absolute_difference_as_percent_of_the_mean_size": 12.7, "mean_absolute_difference_in_changes_between_members_as_percent_of_their_mean_size": 13.1}, "PBEsol against r²SCAN+rVV10": {"on_each_member's_sign": {"agree": 2, "disagree": 0}, "on_each_pair's_order": {"agree": 1, "disagree": 0}, "mean_difference": -0.146, "mean_absolute_difference_as_percent_of_the_mean_size": 48.2, "mean_absolute_difference_in_changes_between_members_as_percent_of_their_mean_size": 6.0}, "LDA against r²SCAN+rVV10": {"on_each_member's_sign": {"agree": 2, "disagree": 0}, "on_each_pair's_order": {"agree": 1, "disagree": 0}, "mean_difference": -0.388, "mean_absolute_difference_as_percent_of_the_mean_size": 128.1, "mean_absolute_difference_in_changes_between_members_as_percent_of_their_mean_size": 36.9}, "one-shot HSE06 against r²SCAN+rVV10": {"on_each_member's_sign": {"agree": 2, "disagree": 0}, "on_each_pair's_order": {"agree": 1, "disagree": 0}, "mean_difference": 0.034, "mean_absolute_difference_as_percent_of_the_mean_size": 19.5, "mean_absolute_difference_in_changes_between_members_as_percent_of_their_mean_size": 23.7}}}, {"quantity": "the film's energy over the compound's usual crystal, against free H2O at 0 K, in meV per cation", "methods_and_checks": ["Single points, in VASP unless another code is named, on r²SCAN+rVV10 structures that the learned potential PET-MAD searched, at 0 K with static nuclei. One-shot HSE06 is HSE06's energy and levels on r²SCAN+rVV10's orbitals, without self-consistency. r²SCAN+rVV10's adsorption energies of water, with no vibrations, against 10 heats measured on oxides' powders: 39% off on average (our mark is 25%), and 10 are too large in size; the changes between them are 59% off (mark 50%), and 26 of 33 go the right way. This missed our marks. r²SCAN+rVV10's adsorption energies of water and ammonia, with no vibrations, against 6 from thermal desorption off single faces of TiO2 and MgO: 24% off on average (our mark is 25%), and 5 are too large in size; the changes between them are 40% off (mark 50%), and 6 of 6 go the right way. This met our marks. r²SCAN+rVV10's surface energies with water, against 7 measured on powders: 62% off on average (our mark is 25%), and 0 are too large in size; the changes between them are 92% off (mark 50%), and 13 of 17 go the right way. This missed our marks. A search with twice the effort, from another seed, found a lower form, by over 0.02 J/m², in 3 of 34 films with an ending or moved ions that keep their phase. The largest gain was 0.09 J/m², or 8% of their mean surface energy. The records give the forms so found, but a film with no such start may have missed as much."], "members": [{"member": "4 × (H2O taken up) on each face", "r²SCAN+rVV10": -31.2, "r²SCAN": -64.2, "PBEsol": -103.1, "LDA": -131.3, "one-shot HSE06": -65.1}, {"member": "7 × (H2O taken up) on each face", "note": "Some of its molecules are on no cation, and its levels depend on how those are turned, so they aren't compared.", "r²SCAN+rVV10": -172.7, "r²SCAN": -187.4, "PBEsol": -236.2, "LDA": -325.0, "one-shot HSE06": -173.1}], "agreement": {"margin": 3.0, "all methods": {"on_each_member's_sign": {"agree": 2, "disagree": 0}, "on_each_pair's_order": {"agree": 1, "disagree": 0}}, "r²SCAN against r²SCAN+rVV10": {"on_each_member's_sign": {"agree": 2, "disagree": 0}, "on_each_pair's_order": {"agree": 1, "disagree": 0}, "mean_difference": -23.9, "mean_absolute_difference_as_percent_of_the_mean_size": 23.4, "mean_absolute_difference_in_changes_between_members_as_percent_of_their_mean_size": 12.9}, "PBEsol against r²SCAN+rVV10": {"on_each_member's_sign": {"agree": 2, "disagree": 0}, "on_each_pair's_order": {"agree": 1, "disagree": 0}, "mean_difference": -67.7, "mean_absolute_difference_as_percent_of_the_mean_size": 66.4, "mean_absolute_difference_in_changes_between_members_as_percent_of_their_mean_size": 5.9}, "LDA against r²SCAN+rVV10": {"on_each_member's_sign": {"agree": 2, "disagree": 0}, "on_each_pair's_order": {"agree": 1, "disagree": 0}, "mean_difference": -126.0, "mean_absolute_difference_as_percent_of_the_mean_size": 123.8, "mean_absolute_difference_in_changes_between_members_as_percent_of_their_mean_size": 36.9}, "one-shot HSE06 against r²SCAN+rVV10": {"on_each_member's_sign": {"agree": 2, "disagree": 0}, "on_each_pair's_order": {"agree": 1, "disagree": 0}, "mean_difference": -17.1, "mean_absolute_difference_as_percent_of_the_mean_size": 16.8, "mean_absolute_difference_in_changes_between_members_as_percent_of_their_mean_size": 23.7}}}, {"quantity": "the energy of the change from the bare film, against free H2O at 0 K, in eV for each (H2O taken up)", "methods_and_checks": ["Single points, in VASP unless another code is named, on r²SCAN+rVV10 structures that the learned potential PET-MAD searched, at 0 K with static nuclei. One-shot HSE06 is HSE06's energy and levels on r²SCAN+rVV10's orbitals, without self-consistency. r²SCAN+rVV10's adsorption energies of water, with no vibrations, against 10 heats measured on oxides' powders: 39% off on average (our mark is 25%), and 10 are too large in size; the changes between them are 59% off (mark 50%), and 26 of 33 go the right way. This missed our marks. r²SCAN+rVV10's adsorption energies of water and ammonia, with no vibrations, against 6 from thermal desorption off single faces of TiO2 and MgO: 24% off on average (our mark is 25%), and 5 are too large in size; the changes between them are 40% off (mark 50%), and 6 of 6 go the right way. This met our marks. r²SCAN+rVV10's surface energies with water, against 7 measured on powders: 62% off on average (our mark is 25%), and 0 are too large in size; the changes between them are 92% off (mark 50%), and 13 of 17 go the right way. This missed our marks. A search with twice the effort, from another seed, found a lower form, by over 0.02 J/m², in 3 of 34 films with an ending or moved ions that keep their phase. The largest gain was 0.09 J/m², or 8% of their mean surface energy. The records give the forms so found, but a film with no such start may have missed as much."], "members": [{"member": "4 × (H2O taken up) on each face", "r²SCAN+rVV10": -1.322, "r²SCAN": -1.172, "PBEsol": -1.142, "LDA": -1.496, "one-shot HSE06": -0.96}, {"member": "7 × (H2O taken up) on each face", "note": "Some of its molecules are on no cation, and its levels depend on how those are turned, so they aren't compared.", "r²SCAN+rVV10": -1.079, "r²SCAN": -0.951, "PBEsol": -0.957, "LDA": -1.298, "one-shot HSE06": -0.795}], "agreement": {"margin": 0.03, "all methods": {"on_each_member's_sign": {"agree": 2, "disagree": 0}, "on_each_pair's_order": {"agree": 1, "disagree": 0}}, "r²SCAN against r²SCAN+rVV10": {"on_each_member's_sign": {"agree": 2, "disagree": 0}, "on_each_pair's_order": {"agree": 1, "disagree": 0}, "mean_difference": 0.139, "mean_absolute_difference_as_percent_of_the_mean_size": 11.6, "mean_absolute_difference_in_changes_between_members_as_percent_of_their_mean_size": 9.1}, "PBEsol against r²SCAN+rVV10": {"on_each_member's_sign": {"agree": 2, "disagree": 0}, "on_each_pair's_order": {"agree": 1, "disagree": 0}, "mean_difference": 0.151, "mean_absolute_difference_as_percent_of_the_mean_size": 12.6, "mean_absolute_difference_in_changes_between_members_as_percent_of_their_mean_size": 23.9}, "LDA against r²SCAN+rVV10": {"on_each_member's_sign": {"agree": 2, "disagree": 0}, "on_each_pair's_order": {"agree": 1, "disagree": 0}, "mean_difference": -0.197, "mean_absolute_difference_as_percent_of_the_mean_size": 16.4, "mean_absolute_difference_in_changes_between_members_as_percent_of_their_mean_size": 18.5}, "one-shot HSE06 against r²SCAN+rVV10": {"on_each_member's_sign": {"agree": 2, "disagree": 0}, "on_each_pair's_order": {"agree": 1, "disagree": 0}, "mean_difference": 0.323, "mean_absolute_difference_as_percent_of_the_mean_size": 26.9, "mean_absolute_difference_in_changes_between_members_as_percent_of_their_mean_size": 32.1}}}]}